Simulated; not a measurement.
{"material": "amorphous GeO₂", "defect": "Si in place of Ge", "method": "These results are calculated by density functional theory, in the hybrid HSE06 unless a key names another functional. The film is modelled by 6 periodic cells, with no surface, which were chosen from 11 for a low energy and a wide gap. First the learned potential PET-MAD-S 1.6 quenched them from the melt at about 60 K/ps, with springs to keep hot anions from pairing. r²SCAN then aged each by keeping whichever of over 100 local disturbances lowered it, and r²SCAN+rVV10 relaxed it to zero stress. Plain r²SCAN then relaxed its atoms once more. Each site is a random Ge atom of a cell. The film only relaxes about the defect, and isn't melted or annealed with it, so an impurity that was there during growth may be bonded otherwise. Our plane-wave PAW DFT code relaxed each charge at fixed volume and spin, first in r²SCAN (500 eV) from distorted starts and from the neighbouring charges' structures, and then in HSE06 (450 eV) from the best of those, at the k-point (¼, ¼, ¼), with Γ too for the band edges. Spin–orbit coupling and zero-point motion are left out. Charged cells have Kumagai and Oba's correction, and vertical levels that of Gake et al., both in our own code, with the film's dielectric constants from perturbation theory in r²SCAN, at Γ in one to three of its cells.", "known_error": "In our tests, mostly on vacancies, H and main-group guests in oxides and nitrides, a site's thermodynamic level in HSE06 moved by 0.05 eV in VASP at the same structures (root mean square), by 0.2 in a cell four times as large, and by 0.2 with 60% more starts, which moved a mean of six sites by 0.1. Most hardly moved, and a few by 1 eV or more. Those starts moved HSE06's vertical levels by 0.4 eV, and formation energies in both HSE06 and r²SCAN by 0.2, apart from two sites in Si₃N₄. Where we compared them, HSE06's gaps of such cells lay from about 1.5 eV under measured ones (SiO₂ and AlN) to about 1 over (Nb₂O₅), so whether a level near an edge is in a real film's gap isn't settled.", "check_against_measurements": "In HSE06, eleven vertical levels in amorphous oxides were 0.9 eV from measured absorption, photoemission and detrapping energies (root mean square), which misses our bar of 0.6, though an absorption also has the attraction that these leave out. The error in a change was 1.2 eV, against 2.1 for predicting none. HSE06's thermodynamic levels in two silicate glasses failed against redox potentials in melts: under 80% of pairs were in order, and changes were worse than predicting none. A melt compensates each charge and these cells don't, and the errors follow the defect's charge, by about 1 eV for each unit.", "definitions": "A level is the Fermi level at which two relaxed charges are equal in energy, whatever barrier lies between them. A vertical level keeps the atoms of its first charge, and has no attraction between electron and hole. Each method's edges are its own highest filled and lowest empty levels of the same cell with nothing added. They can be tail states, and they and the film's own traps can lie on the miscoordinated atoms that a fast quench leaves. U is the level at which a charge gains an electron less that at which it loses one. It is given only at sites where every carrier is on or beside the defect, and the spin on the Si changes in both steps with no bond between anions made or broken, so its mean needn't be the difference of the mean levels. A carrier counts as spread if under about half of it lies in a sphere of 15 atoms' volume. So small a cell can't hold a shallow, hydrogen-like state. A state with no unpaired electron is spin-restricted. Each method has its own state of each charge, which is the lowest that it found, except that one with a spread carrier has to be 0.7 eV lower to count, and one with a carrier trapped elsewhere 0.5 eV. Charges that weren't tried can be lower, as the film itself can trap further carriers. A bond is any contact within 0.45 Å of the covalent radii's sum that no third atom bridges at over 80°. Formation energies have the Fermi level at the method's own valence edge, and exchange atoms with Si and Ge. They leave out what the glass itself gained, where undoing the defect shows a gain. If the Si held all the change, its formal valence would be the charge plus 4. An atom's spin or share is that in its Voronoi cell.", "charges_tried": ["+1", "0", "−1", "−2"], "site": "2 of 6", "place_angstrom": [9.53, 8.63, 2.75], "bonds_of_the_Ge_that_was_there_in_r2scan": "O at 1.74, O at 1.74, O at 1.75, O at 1.75 Å", "the_host_cells_atoms_by_number_of_bonds_in_r2scan": {"Ge": {"4": 36}, "O": {"2": 72}}, "structure_before_relaxing_made_from_the_r2scan_host": {"lattice_angstrom": [[11.994, -0.055, -0.457], [-0.064, 13.009, -0.021], [-0.457, 0.013, 11.754]], "positions_angstrom": {"Ge1": [7.3, 2.34, 7.74], "Ge2": [1.09, 11.44, 0.11], "Ge3": [5.47, 3.15, 1.85], "Ge4": [3.83, 7.28, 7.82], "Ge5": [8.11, 8.25, 7.25], "Ge6": [3.83, 7.45, 4.79], "Ge7": [6.72, 4.62, 4.1], "Ge8": [0.98, 6.2, 7.11], "Ge9": [3.81, 0.71, 3.23], "Ge10": [1.48, 1.6, 10.77], "Ge11": [1.47, 12.85, 5.11], "Ge12": [7.43, 9.04, 10.18], "Ge13": [3.12, 9.73, 11.31], "Ge14": [3.67, 4.79, 3.41], "Ge15": [11.74, 3.31, 0.39], "Ge16": [9.01, 2.86, 5.45], "Ge17": [10.55, 12.72, -0.31], "Ge18": [7.4, 6.18, 11.47], "Ge19": [8.37, 11.04, 0.94], "Ge20": [4.8, 7.33, 10.65], "Ge21": [1.98, 1.33, 7.74], "Ge22": [4.63, 1.23, 11.28], "Ge23": [10.37, 5.74, 1.64], "Ge24": [10.98, 8.35, 5.73], "Ge25": [3.99, 10.48, 8.29], "Ge26": [5.05, 0.28, 8.36], "Ge27": [9.55, 2.2, 9.81], "Ge28": [11.16, 3.31, 3.51], "Ge29": [7.72, 5.34, 8.5], "Ge30": [1.89, 3.65, 5.6], "Ge31": [5.19, 11.58, 1.57], "Ge32": [1.78, 9.92, 6.02], "Ge33": [0.87, 13.34, 2.28], "Ge34": [10.55, 4.41, 7.74], "Ge35": [6.94, 7.78, 4.35], "O36": [7.86, 2.24, 9.4], "O37": [2.5, 1.13, 2.12], "O38": [5.7, 6.48, 11.89], "O39": [-1.41, 2.97, 9.07], "O40": [10.24, 8.97, 4.3], "O41": [6.8, 4.12, 2.42], "O42": [7.4, 3.29, 4.96], "O43": [4.49, 12.12, 3.08], "O44": [7.03, 4.07, 7.52], "O45": [4.67, 12.85, 0.51], "O46": [6.0, 2.44, 0.37], "O47": [1.86, 9.96, -0.32], "O48": [9.89, 4.22, 6.12], "O49": [8.22, 7.65, 10.91], "O50": [9.85, 2.27, 4.05], "O51": [0.22, 9.52, 6.7], "O52": [3.33, 0.41, 8.34], "O53": [7.82, 8.27, 2.91], "O54": [1.02, 1.81, 9.09], "O55": [7.39, 8.74, 5.74], "O56": [11.37, 11.22, -0.68], "O57": [2.59, 8.61, 5.21], "O58": [0.21, 3.27, 5.37], "O59": [2.58, 3.56, 4.01], "O60": [3.15, 2.06, 10.89], "O61": [9.46, 5.46, 8.6], "O62": [4.46, 10.11, 1.01], "O63": [5.26, 8.08, 3.99], "O64": [5.27, 11.62, 7.91], "O65": [11.98, 2.78, 2.06], "O66": [4.09, 4.27, 1.8], "O67": [0.99, 0.32, 6.7], "O68": [3.06, 6.42, 3.59], "O69": [5.6, 0.65, 9.97], "O70": [11.61, 5.08, 0.57], "O71": [0.65, 2.89, 11.63], "O72": [2.58, 10.77, 7.31], "O73": [4.51, 8.89, 7.85], "O74": [4.41, 6.71, 6.28], "O75": [2.59, 2.71, 6.87], "O76": [0.31, 13.44, 3.92], "O77": [5.04, 4.74, 4.51], "O78": [6.9, 11.31, 1.81], "O79": [9.74, 2.93, 11.39], "O80": [2.06, 7.32, 7.94], "O81": [3.62, 10.73, 9.97], "O82": [7.93, 9.41, 8.55], "O83": [9.83, 8.08, 7.01], "O84": [5.72, 8.79, 10.31], "O85": [9.55, 10.11, 1.82], "O86": [4.5, 6.4, 9.18], "O87": [2.08, 5.3, 6.12], "O88": [3.26, 7.99, 11.12], "O89": [7.21, 6.86, 7.81], "O90": [7.19, 5.08, 10.13], "O91": [11.65, 13.74, 0.64], "O92": [10.46, 4.89, 3.18], "O93": [1.53, 11.14, 4.8], "O94": [1.25, 11.67, 1.85], "O95": [-2.0, 0.58, 10.39], "O96": [11.81, 6.82, 5.54], "O97": [8.61, 1.74, 6.73], "O98": [5.07, 1.9, 3.04], "O99": [8.75, 5.49, 1.02], "O100": [12.15, 5.08, 7.77], "O101": [1.73, 12.87, -0.7], "O102": [9.11, 12.6, 0.67], "O103": [3.1, 0.61, 4.83], "O104": [7.48, 6.12, 4.56], "O105": [7.74, 10.5, 11.05], "O106": [5.89, 1.41, 7.34], "O107": [10.54, 7.45, 1.95], "Si108": [9.53, 8.63, 2.75]}}, "gap_in_hse06_ev": 5.3, "gap_in_r2scan_ev": 4.03, "levels": [{"charges": "+1/0", "above_valence_edge_in_hse06_ev": 0.69, "below_conduction_edge_in_hse06_ev": 4.62, "above_valence_edge_in_r2scan_ev": -0.03, "notes_on_hse06": ["Here a carrier lies mainly on the film's atoms beyond the defect's first neighbours at charge +1, in a trap that the film has anyway or that the defect made."]}, {"charges": "0/−1", "above_valence_edge_in_hse06_ev": null, "below_conduction_edge_in_hse06_ev": null, "notes_on_hse06": ["Here there is no value, as a carrier is spread over the cell at charge −1."]}, {"charges": "−1/−2", "above_valence_edge_in_hse06_ev": null, "below_conduction_edge_in_hse06_ev": null, "notes_on_hse06": ["Here there is no value, as a carrier is spread over the cell at charge −1."]}, {"charges": "0/−2", "above_valence_edge_in_hse06_ev": 5.36, "below_conduction_edge_in_hse06_ev": -0.05, "above_valence_edge_in_r2scan_ev": 4.35, "notes_on_hse06": ["Here it lies above the conduction edge, so charge −2 is at best metastable.", "Here a carrier lies mainly on the film's atoms beyond the defect's first neighbours at charge −2, in a trap that the film has anyway or that the defect made."]}], "states_in_hse06": [{"charge": "+1", "unpaired_electrons": 1, "carriers": "some trapped elsewhere in the film", "lowest_of_the_charges_tried_at_fermi_levels": "below 0.69 eV", "formation_energy_in_r2scan_ev": -3.65, "correction_included_in_hse06_ev": 0.24, "bonds_of_the_added_Si": "O at 1.61, O at 1.62, O at 1.62, O at 1.63 Å", "atoms_with_most_spin": [{"atom": "O94", "spin": 0.64, "from_the_added_atom_angstrom": 5.5, "bonds": "Ge at 1.83, Ge at 1.93 Å"}, {"atom": "O37", "spin": 0.37, "from_the_added_atom_angstrom": 7.5, "bonds": "Ge at 1.80, Ge at 1.84 Å"}], "other_minima": [{"uncorrected_energy_over_this_in_hse06_ev": 0.68, "unpaired_electrons": 1, "carriers": "on or beside the defect"}, {"uncorrected_energy_over_this_in_hse06_ev": 0.81, "unpaired_electrons": 1}], "unpaired_electrons_tried_in_either_method": [1], "starts": {"HSE06": 3, "r²SCAN": 8}, "largest_force_ev_per_angstrom": 0.013, "relaxed_positions_of_atoms_that_moved_over_0.15_angstrom": {"Ge2": [1.25, 11.67, 0.19], "Ge10": [1.58, 1.73, 10.72], "Ge19": [8.43, 10.95, 1.08], "Ge33": [0.64, 13.89, 2.36], "O47": [2.03, 10.16, 0.08], "O53": [7.95, 8.18, 3.04], "O54": [1.14, 1.98, 9.06], "O56": [11.55, 11.26, -0.48], "O62": [4.75, 10.12, 0.91], "O72": [2.6, 10.84, 7.17], "O76": [0.19, 13.57, 3.99], "O78": [6.98, 11.38, 1.95], "O81": [3.43, 10.72, 9.91], "O85": [9.52, 9.92, 1.96], "O91": [11.62, 13.83, 0.5], "O93": [1.4, 11.19, 4.74], "O94": [1.42, 12.18, 1.94], "O95": [-2.15, 0.46, 10.42], "O101": [1.77, 13.0, -0.79], "O102": [9.24, 12.47, 0.83], "O105": [7.75, 10.45, 11.19], "O107": [10.38, 7.41, 2.04]}}, {"charge": "0", "unpaired_electrons": 0, "lowest_of_the_charges_tried_at_fermi_levels": "above 0.69 eV", "formation_energy_in_r2scan_ev": -3.68, "bonds_of_the_added_Si": "O at 1.61, O at 1.62, O at 1.63, O at 1.63 Å", "unpaired_electrons_tried_in_either_method": [0], "starts": {"HSE06": 1, "r²SCAN": 7}, "largest_force_ev_per_angstrom": 0.012, "relaxed_positions_of_atoms_that_moved_over_0.15_angstrom": {"O40": [10.2, 8.83, 4.22], "O85": [9.5, 9.95, 1.92], "O102": [9.16, 12.5, 0.78], "O107": [10.37, 7.45, 1.98]}}, {"charge": "−1", "unpaired_electrons": 1, "carriers": "some spread over the cell", "bonds_of_the_added_Si": "O at 1.62, O at 1.62, O at 1.63, O at 1.63 Å", "atoms_with_most_spin": [{"atom": "Ge10", "spin": 0.03, "from_the_added_atom_angstrom": 8.5, "bonds": "O at 1.75, O at 1.75, O at 1.76, O at 1.76 Å"}], "other_minima": [{"uncorrected_energy_over_this_in_hse06_ev": 0.4, "unpaired_electrons": 1, "carriers": "some trapped elsewhere in the film"}], "unpaired_electrons_tried_in_either_method": [1], "starts": {"HSE06": 3, "r²SCAN": 13}, "largest_force_ev_per_angstrom": 0.012, "relaxed_positions_of_atoms_that_moved_over_0.15_angstrom": {"O85": [9.51, 9.98, 1.93], "O107": [10.38, 7.48, 2.01]}}, {"charge": "−2", "unpaired_electrons": 0, "carriers": "some trapped elsewhere in the film", "formation_energy_in_r2scan_ev": 5.03, "correction_included_in_hse06_ev": 1.16, "bonds_of_the_added_Si": "O at 1.62, O at 1.62, O at 1.63, O at 1.65 Å", "trapped_pairs": [{"what": "a pair of electrons", "mainly_on": [{"atom": "Ge35", "share": 0.51, "from_the_added_atom_angstrom": 3.8, "bonds": "O at 1.87, O at 1.90, O at 1.93 Å"}, {"atom": "O63", "share": 0.11, "from_the_added_atom_angstrom": 5.6, "bonds": "Ge at 1.70, Ge at 1.87 Å"}, {"atom": "O55", "share": 0.11, "from_the_added_atom_angstrom": 4.4, "bonds": "Ge at 1.69, Ge at 1.90 Å"}]}], "unpaired_electrons_tried_in_either_method": [0, 2], "starts": {"HSE06": 1, "r²SCAN": 19}, "largest_force_ev_per_angstrom": 0.024, "relaxed_positions_of_atoms_that_moved_over_0.15_angstrom": {"Ge1": [7.1, 2.53, 7.77], "Ge2": [1.3, 11.35, 0.08], "Ge3": [5.44, 3.27, 2.08], "Ge4": [3.58, 7.28, 7.88], "Ge5": [7.87, 8.34, 7.07], "Ge6": [3.58, 7.76, 4.91], "Ge7": [6.47, 5.29, 4.09], "Ge8": [0.66, 6.4, 7.44], "Ge13": [3.36, 9.56, 11.32], "Ge14": [3.6, 4.98, 3.62], "Ge16": [8.89, 3.64, 5.44], "Ge17": [10.75, 12.7, -0.41], "Ge18": [7.51, 6.87, 12.33], "Ge19": [8.5, 11.02, 0.85], "Ge20": [5.14, 7.1, 10.57], "Ge22": [4.67, 1.33, 11.39], "Ge23": [10.66, 5.85, 1.43], "Ge24": [10.75, 8.3, 5.5], "Ge25": [3.83, 10.45, 8.28], "Ge28": [11.11, 3.51, 3.47], "Ge29": [7.15, 5.56, 8.61], "Ge30": [1.62, 3.76, 5.8], "Ge31": [5.36, 11.6, 1.56], "Ge32": [1.46, 9.93, 6.12], "Ge34": [10.28, 4.71, 8.05], "Ge35": [6.41, 8.88, 4.07], "O36": [7.93, 2.18, 9.27], "O38": [5.77, 6.87, 12.27], "O39": [-1.38, 3.18, 9.17], "O40": [10.12, 8.63, 3.92], "O41": [6.76, 4.28, 2.64], "O42": [7.76, 4.92, 5.18], "O43": [4.64, 12.09, 3.07], "O44": [6.42, 4.12, 7.91], "O46": [5.93, 2.58, 0.54], "O47": [2.08, 9.86, -0.23], "O48": [10.12, 4.49, 6.33], "O49": [8.34, 7.91, 11.15], "O50": [9.54, 2.92, 4.0], "O51": [-0.23, 9.68, 6.51], "O53": [8.35, 7.69, 2.12], "O55": [7.09, 9.16, 5.82], "O56": [11.58, 11.21, -0.8], "O57": [2.03, 8.47, 5.39], "O58": [0.06, 3.17, 5.33], "O59": [2.26, 4.05, 4.22], "O61": [8.86, 5.23, 8.89], "O62": [4.71, 10.11, 0.96], "O63": [4.62, 9.05, 4.54], "O64": [5.09, 11.62, 7.9], "O65": [11.77, 2.74, 2.05], "O66": [4.0, 4.29, 2.04], "O68": [3.17, 6.66, 3.59], "O70": [11.82, 5.01, 0.42], "O72": [2.28, 10.67, 7.48], "O73": [4.32, 8.87, 7.78], "O74": [3.91, 6.68, 6.28], "O75": [2.52, 2.6, 6.73], "O77": [4.96, 4.57, 4.64], "O78": [7.09, 11.49, 1.75], "O80": [1.83, 7.49, 8.14], "O82": [8.15, 9.27, 8.55], "O83": [9.52, 7.92, 6.65], "O84": [5.84, 8.68, 10.09], "O85": [9.6, 9.98, 1.73], "O86": [4.32, 6.35, 9.13], "O87": [1.61, 5.06, 6.93], "O88": [3.56, 7.87, 11.1], "O89": [7.0, 6.87, 7.48], "O90": [6.58, 5.94, 10.18], "O91": [11.82, 13.68, 0.58], "O92": [10.86, 5.2, 3.06], "O97": [8.22, 2.38, 6.44], "O99": [9.07, 5.49, 0.77], "O100": [11.59, 5.82, 8.28], "O101": [1.9, 12.82, -0.69], "O102": [9.36, 12.52, 0.61], "O104": [6.22, 6.96, 3.99], "O105": [7.67, 10.6, 10.97], "O107": [10.9, 7.57, 1.62], "Si108": [9.74, 8.48, 2.35]}}]}